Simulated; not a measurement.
{"formula": "Sr2SeS", "space_group": "P4/mmm", "property": "band gap under pressure", "method": {"name": "r²SCAN+rVV10, from cells of slightly less and more volume with the shape and atoms relaxed, at 0 K", "program": "dft", "known_error": "In our tests of r²SCAN on nine mostly stiff crystals without moments, the gap's dE/d ln V was on average 1.0 eV from the measured one and its dE/dP 7 meV per GPa, though a soft crystal's error per GPa can be many times that."}, "notes": ["The remaining notes are on the crystal's structure and ground state.", "The gap in r²SCAN+rVV10 is typically 20 to 30% too narrow, by our tests."], "caution": "The crystal's structure or ground state is in some doubt; see the notes after the results.", "values": {"gap_slope_with_pressure_meV_per_GPa": -41.9, "gap_slope_with_log_volume_eV": 2.1, "least_direct_gap_slope_with_log_volume_eV": 2.1, "hydrostatic_bulk_modulus_GPa": 50.2}, "structure": {"cell": {"a": 4.337, "c": 6.133}, "sites": [["Sr", "1a", 0, 0, 0], ["Sr", "1d", 0.5, 0.5, 0.5], ["Se", "1b", 0, 0, 0.5], ["S", "1c", 0.5, 0.5, 0]], "relaxed_in": "r²SCAN+rVV10", "starting_structure": "a calculated one from the Open Quantum Materials Database"}, "ground_state": {"method": "r²SCAN+rVV10", "program": "dft", "energy_above_hull_meV_per_atom": 14, "band_gap_eV": 2.7, "magnetic_order": "none"}, "notes_on_the_results": {"notes": ["With 2% less and more volume (steps of 0.02 in ln V), and the shape and atoms relaxed, the pressure changes by +1.05 and −0.96 GPa, which is a bulk modulus of 50.2 GPa. Each 1% of volume changes a by 0.33% and c by 0.33%.", "The r²SCAN+rVV10 gap changes by −43 meV when squeezed and by +41 meV when stretched, so dE/d ln V is 2.10 eV and dE/dP is −41.9 meV per GPa.", "The gap stays direct, so the least direct gap has nearly the same slope.", "The remaining notes are on the crystal's structure and ground state.", "Another structure of this formula, one from the Materials Project in space group R-3m, lies 8 meV per atom below the crystal."]}, "run_times": {"this_property": ["r²SCAN+rVV10 relaxation in a fixed cell, 5 runs (4 atoms, 360 k-points, 1 step): 6 to 10 s each on 4 vCPUs (AMD EPYC), summing to 44 s.", "r²SCAN+rVV10 single point with band energies, 3 runs (4 atoms, bands at 42 k-points): from 8 s (72 k-points) to 19 s (96 k-points) on 4 vCPUs, summing to 35 s.", "Together these used 5.3 vCPU-minutes."]}}